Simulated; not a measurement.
{"formula": "Sr2GdTaO6", "space_group": "P2_1/c", "property": "band gap", "method": {"name": "HSE06, without phonons or spin–orbit coupling, but for the values that name the coupling", "program": "dft", "known_error": "In our tests on 35 oxides of early transition metals to which it gave over 4 eV, HSE06's gap was always wider than the measured one, mostly an edge of absorption, by 1.0 eV on average."}, "notes": ["That is with the moments along c, and is only an estimate, since a magnet's band edges may be other states in the two methods.", "Coordinates of k are in the reciprocal axes of the conventional cell.", "The remaining notes are on the crystal's structure and ground state.", "r²SCAN can choose the wrong magnetic order, or give one to a crystal that really has none."], "caution": "The crystal's structure or ground state is in some doubt; see the notes after the results.", "structure": {"cell": {"a": 5.831, "b": 5.932, "c": 10.119, "beta": 124.95}, "sites": [["Sr", "4e", 0.259, 0.0398, 0.7494], ["Gd", "2a", 0, 0, 0], ["Ta", "2d", 0.5, 0, 0.5], ["O", "4e", 0.1819, 0.0278, 0.2679], ["O", "4e", 0.2697, 0.6929, 0.0434], ["O", "4e", 0.3588, 0.2261, 0.0484]], "relaxed_in": "r²SCAN", "starting_structure": "a calculated one from the Materials Project"}, "values": {"band_gap_eV": 5.29, "gap_type": "direct", "valence_top_at": "Γ", "conduction_bottom_at": "Γ", "least_direct_gap_eV": 5.29, "band_gap_with_spin_orbit_eV": 5.22}, "ground_state": {"method": "r²SCAN", "program": "dft", "energy_above_hull_meV_per_atom": 0, "band_gap_eV": 4.11, "band_gap_with_spin_orbit_eV": 4.04, "magnetic_order": "ferromagnetic", "kind_of_order_is_decided_in_this_method": false}, "notes_on_the_results": {"notes": ["Both edges belong to the majority spin.", "The valence bands are as high at a point near k = (0.36, 0, −0.1), to within 0.01 eV.", "The gap with spin–orbit coupling is HSE06's, less the 0.07 eV that the coupling takes from the gap in r²SCAN on this structure.", "The remaining notes are on the crystal's structure and ground state.", "The magnetic order is undecided, since the lowest states are too close to rank with confidence.", "The gap depends on the order: in r²SCAN and on the same k-points, another state, with opposed spins and no net moment, has a gap that is 0.14 eV wider."]}, "run_times": {"this_property": ["HSE06 single point with band energies (20 atoms, 24 k-points, bands at 6 k-points, spin-polarised): 33 s on 16 vCPUs (AMD EPYC)."]}}